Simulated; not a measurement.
{"formula": "CaB3O5(OH)", "space_group": "Pna2_1", "property": "electric field gradients and quadrupole couplings", "method": {"name": "r²SCAN", "program": "dft", "known_error": "In our tests on 74 crystals, 83 quadrupole couplings of various elements lay typically 10% from the measured ones, and within 25% four times in five, though small ones can be far off."}, "notes": ["The gradients are for atoms at rest. Vzz is the tensor's principal value of largest size. A coupling is the size of eQVzz/h, for the isotope's tabulated quadrupole moment Q (Stone, IAEA, INDC(NDS)-0833, 2021). A site's number counts its element's sites in the structure's order.", "Our tests had no ²H. Where water or a CH₃, NH₃ or NH₄ group turns, a measured coupling is an average, and can be far smaller.", "The remaining notes are on the crystal's structure and ground state.", "The gap in r²SCAN is typically 20 to 30% too narrow, by our tests."], "caution": "Some of these results are doubtful; see the notes after them.", "values": {"sites": {"Ca": {"Vzz_1e21_V_per_m2": 3.88, "asymmetry": 0.37, "isotope": "43Ca", "quadrupole_coupling_size_MHz": 3.83, "highest_NQR_line_MHz": 0.809}, "H": {"Vzz_1e21_V_per_m2": 3.79, "asymmetry": 0.07, "isotope": "2H", "quadrupole_coupling_size_MHz": 0.262, "highest_NQR_line_MHz": 0.201}, "B1": {"Vzz_1e21_V_per_m2": 0.48, "asymmetry": 0.8, "Vzz_axis": "at 77° to its shortest bond (to O)", "isotope": "11B", "quadrupole_coupling_size_MHz": 0.467, "highest_NQR_line_MHz": 0.257}, "B2": {"Vzz_1e21_V_per_m2": 0.35, "asymmetry": 0.87, "Vzz_axis": "at 83° to its shortest bond (to O)", "isotope": "11B", "quadrupole_coupling_size_MHz": 0.344, "highest_NQR_line_MHz": 0.192}, "B3": {"Vzz_1e21_V_per_m2": 2.63, "asymmetry": 0.02, "Vzz_axis": "at 88° to its shortest bond (to O)", "isotope": "11B", "quadrupole_coupling_size_MHz": 2.58, "highest_NQR_line_MHz": 1.29}, "O1": {"Vzz_1e21_V_per_m2": 12.0, "asymmetry": 0.7, "isotope": "17O", "quadrupole_coupling_size_MHz": 7.43, "highest_NQR_line_MHz": 2.07}, "O2": {"Vzz_1e21_V_per_m2": 9.09, "asymmetry": 0.49, "isotope": "17O", "quadrupole_coupling_size_MHz": 5.63, "highest_NQR_line_MHz": 1.62}, "O3": {"Vzz_1e21_V_per_m2": 8.67, "asymmetry": 0.9, "isotope": "17O", "quadrupole_coupling_size_MHz": 5.37, "highest_NQR_line_MHz": 1.44}, "O4": {"Vzz_1e21_V_per_m2": -8.83, "asymmetry": 0.97, "isotope": "17O", "quadrupole_coupling_size_MHz": 5.46, "highest_NQR_line_MHz": 1.45}, "O5": {"Vzz_1e21_V_per_m2": 9.13, "asymmetry": 0.54, "isotope": "17O", "quadrupole_coupling_size_MHz": 5.65, "highest_NQR_line_MHz": 1.61}, "O6": {"Vzz_1e21_V_per_m2": 7.52, "asymmetry": 0.47, "isotope": "17O", "quadrupole_coupling_size_MHz": 4.66, "highest_NQR_line_MHz": 1.34}}}, "structure": {"cell": {"a": 13.479, "b": 6.949, "c": 4.387}, "sites": [["Ca", "4a", 0.0949, 0.205, 0], ["H", "4a", 0.0462, 0.483, 0.4731], ["B", "4a", 0.0716, 0.7128, 0.0333], ["B", "4a", 0.1439, 0.8444, 0.5529], ["B", "4a", 0.2309, 0.5946, 0.8373], ["O", "4a", 0.0319, 0.3463, 0.4561], ["O", "4a", 0.0699, 0.7551, 0.3569], ["O", "4a", 0.0966, 0.8801, 0.848], ["O", "4a", 0.1429, 0.5497, 0.9753], ["O", "4a", 0.1774, 0.0278, 0.4202], ["O", "4a", 0.2325, 0.7216, 0.5982]], "relaxed_in": "r²SCAN", "starting_structure": "a calculated one from the Materials Project"}, "ground_state": {"method": "r²SCAN", "program": "dft", "energy_above_hull_meV_per_atom": 0, "magnetic_order": "none"}, "notes_on_the_results": {"notes": ["By Löwdin's projections, B1's p orbital along the axis of Vzz holds 0.57 electrons, and the two across it 0.59 each on average; B2's p orbital along the axis of Vzz holds 0.57 electrons, and the two across it 0.59 each on average; B3's p orbital along the axis of Vzz holds 0.51 electrons, and the two across it 0.62 each on average. These counts move charge from anions to cations, so they compare only between sites with like neighbours, and to about 0.03 electron. In our tests an imbalance of under 0.2 electron followed the gradient poorly.", "Where the asymmetry is near 1, Vzz's sign and axis say little."]}, "run_times": {"this_property": ["r²SCAN single point with electric field gradients (44 atoms, 96 k-points): 15 s on 16 vCPUs (AMD EPYC).", "r²SCAN single point (44 atoms, 96 k-points): 24 s on 16 vCPUs (AMD EPYC).", "Together these used 10 vCPU-minutes."]}}